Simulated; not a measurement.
{"formula": "V4FeGaC2", "space_group": "P-6m2", "property": "orbital make-up of the electronic states", "method": {"name": "r²SCAN, with Löwdin's projections of the states", "program": "our DFT code", "known_error": "In our tests on 61 crystals, our DFT code and VASP agreed within 0.05 eV on a centre and 1 point on a share nine times in ten, but another choice of orbitals often changes a share by 10 to 60% of itself, and typically moves a centre by 0.1 eV, or by 0.3 for an early metal's d and 0.7 for a metal's p."}, "notes": ["Our DFT code projects the states on free atoms' orbitals, made orthogonal by Löwdin's method, and our own script averages over energy, so counts and shares are approximate.", "A shell's centre is the mean energy of the middle 80% of its filled states, over all its element's atoms, and its marks are the means around their 10% and 90% points. Its count includes its share of the bonds, so a formally empty shell has one too.", "Energies are from the Fermi level, and states are counted down to −12 eV, or −17 for V 3d, Ga 4s, Ga 4p and C 2p. A shell may have gaps between its marks, so its centre is a mean and needn't be a level. Weight in a distant band can pull a mark far out, and the centre too.", "Densities of states are of both spins, and are converged to about 5%, except beside narrow peaks and in dips. Those at the Fermi level are averaged over about 0.1 eV, so beside a steep edge they take in its tail.", "The rest of the states lies in shells that aren't named, such as most elements' outer s, or in no orbital, as between the atoms. Most metals' empty p shells aren't projected on, so their neighbours' counts and shares take in part of that weight.", "The remaining notes are on the crystal's structure and ground state.", "r²SCAN puts the magnetic metals Cr, Fe and Co too low in energy beside many of their compounds, so one that has been made can seem unstable, most of all where that element is among its competing phases.", "r²SCAN can give a metal moments that are too large, or that the real one lacks, and can choose the wrong order."], "caution": "The crystal's structure or ground state is in some doubt; see the notes after the results.", "structure": {"cell": {"a": 2.885, "c": 12.764}, "sites": [["V", "2g", 0, 0, 0.3355], ["V", "2h", "1/3", "2/3", 0.1588], ["Fe", "1a", 0, 0, 0], ["Ga", "1d", "1/3", "2/3", 0.5], ["C", "2i", "2/3", "1/3", 0.2476]], "relaxed_in": "r²SCAN", "starting_structure": "a calculated one from the Open Quantum Materials Database"}, "values": {"filled_shells": {"V 3d": {"electrons_per_atom": 3.9, "centre_eV": -2.54, "lower_mark_eV": -6.3, "upper_mark_eV": -0.4}, "Fe 3d": {"electrons_per_atom": 6.6, "centre_eV": -2.74, "lower_mark_eV": -4.1, "upper_mark_eV": -0.7}, "Ga 4s": {"electrons_per_atom": 1.1, "centre_eV": -6.59, "lower_mark_eV": -9.8, "upper_mark_eV": -3.0}, "Ga 4p": {"electrons_per_atom": 2.3, "centre_eV": -3.54, "lower_mark_eV": null, "upper_mark_eV": -1.4}, "C 2p": {"electrons_per_atom": 3.3, "centre_eV": -4.58, "lower_mark_eV": -6.1, "upper_mark_eV": -3.1}}, "states_at_the_fermi_level_per_eV_per_atom": 0.47, "mean_states_per_eV_per_atom_in_ranges_from_the_fermi_level": {"−1.5 to 0 eV": 0.62, "−0.3 to 0 eV": 0.53, "0 to 0.3 eV": 0.52, "0 to 1.5 eV": 0.83}, "shares_at_the_fermi_level_percent": {"V 3d": 75, "Fe 3d": 15, "C 2p": 2, "Ga 4p": 2, "the rest": 6}, "states_at_the_fermi_level_per_eV_per_atom_of_its_element": {"V 3d": 0.71, "Fe 3d": 0.56, "Ga 4s": 0.002, "Ga 4p": 0.061, "C 2p": 0.042}}, "ground_state": {"method": "r²SCAN", "program": "our DFT code", "energy_above_hull_meV_per_atom": 86, "magnetic_order": "ferrimagnetic", "kind_of_order_is_decided_in_this_method": false}, "notes_on_the_results": {"notes": ["Part of Ga 4p lies far down, among the s bands, which pull its lower mark down to −8.3 eV, so that isn't given as a value.", "Within 1.5 eV of the Fermi level the density of states, per eV and atom and averaged over about 0.1 eV, is highest (1.37) at +1.35 eV. Within 1.5 eV of the Fermi level it is lowest (0.45) at −1.15 eV.", "The remaining notes are on the crystal's structure and ground state.", "The magnetic order is undecided, since the lowest states are too close to rank with confidence."]}, "run_times": {"this_property": ["Our DFT code, r²SCAN single point with density of states (8 atoms, 588 k-points, 4,056-point k-mesh for the density of states, spin-polarised): 31 s on 16 vCPUs (AMD EPYC)."]}}